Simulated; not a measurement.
{"material": "amorphous Ta₈₀Nb₂₀ oxide", "family": "optical oxide films and glasses", "design": {"base": "Ta", "second": "Nb", "second_percent": 20, "third": null, "third_percent": 0, "fourth": null, "fourth_percent": 0}, "nominal_atomic_percent": {"Nb": 5.71, "O": 71.43, "Ta": 22.86}, "method": "The learned potential PET-MAD-S 1.6 cooled 6 melts of about 98 atoms (starting temperature 3800 to 4300 K) at 83 to 95 K/ps, with its pressure corrected to DFT's, to 45% of their starting temperature, and then to 300 K in a few ps. r²SCAN+rVV10 then relaxed each glass's atoms and volume at 0 K. Springs kept the hot anions from pairing. So fast a quench leaves more disorder than a real glass has, and the composition may really crystallise or unmix. VASP then calculated the cells in r²SCAN+rVV10 at one k-point, without spin. A cell counts as relaxed if no force is over 0.15 eV/Å. A learned potential proposes how the ions follow a strain or a field, and directions in which it slides are pinned. That can leave one cell's modulus a fifth too high. The moduli are Voigt's averages, an upper bound. Neighbours are counted within 1.32 times the cation's usual distance to its three nearest anions, and their means are over the cations. The mean bond length averages each kind of bond's median. The formation energy is from the elements' crystals and molecules, whose runs had their own cutoff and k-meshes, with no correction. The electrons' responses are plain r²SCAN's. The spectrum is of independent electrons on a finer mesh, with the empty bands raised by HSE06's shift. Tauc's line is fitted where α is 30,000 to 200,000 per cm, and no gap is given where it ends well below the cells' lowest transitions. The index is at 633 nm, from ε∞ in a finite field, with that spectrum's dispersion.", "check_against_measurements": {"summary": "Against measurements on dense films and bulk glasses of oxides and oxynitrides, this method's mean error, and its root-mean-square error in a change, were: density 1% low and 5% (45 cases); Young's modulus 18% low and 21% (29 cases); index 1% high and 3% (34 cases); dielectric constant κ 3% low and 37% (76 cases); Tauc gap 13% low and 23% (31 cases, and 1 with no value). Over amorphous materials of all sorts, they were 1% high and 2% for 50 bond lengths, and 1% high and 13% for 53 coordination numbers. No formation energy or thermal conductivity was compared.", "properties": {"density": {"bar": "met", "least_change_taken_as_resolved": "12%"}, "Young's modulus": {"bar": "missed, with an error in a change of 21% (23% among films), against a bar of 11% and 64% for predicting no change", "least_change_taken_as_resolved": "26%"}, "refractive index": {"bar": "missed, with an error in a change of 4.1% among films, against a bar of 3.5% and 19% for predicting no change", "least_change_taken_as_resolved": "7%"}, "dielectric constant κ": {"bar": "missed, with an error in a change of 37% (45% among films), against a bar of 15% and 90% for predicting no change", "least_change_taken_as_resolved": "57%"}, "Tauc gap": {"bar": "missed, with an error in a change of 23%, against a bar of 9% and 39% for predicting no change", "least_change_taken_as_resolved": "26%"}, "mean bond length": {"bar": "missed, with an error in a change of 2.7% among films, against a bar of 2% and 22% for predicting no change", "least_change_taken_as_resolved": "4%"}, "mean coordination number": {"bar": "missed, with an error in a change of 13% (15% among films), against a bar of 10% and 69% for predicting no change", "least_change_taken_as_resolved": "17%"}}}, "density_g_per_cm3": {"mean": 6.787, "standard_error": 0.072, "cells": 6}, "youngs_modulus_gpa": {"mean": 95.672, "standard_error": 5.235, "cells": 6}, "refractive_index": {"mean": 2.126, "standard_error": 0.014, "cells": 4}, "static_dielectric_constant": {"mean": 20.423, "standard_error": 0.427, "cells": 4}, "tauc_gap_ev": {"mean": 4.486, "standard_error": 0.019, "cells": 4}, "mean_coordination": {"mean": 5.637, "standard_error": 0.056, "cells": 6}, "mean_bond_length_angstrom": {"mean": 1.952, "standard_error": 0.004, "cells": 6}, "formation_energy_ev_per_atom": {"mean": -2.992, "standard_error": 0.005, "cells": 6}, "reuss_lower_bound_on_youngs_modulus_gpa": 88.287, "neighbours": {"Nb": {"O": {"number": 5.471, "median_distance_angstrom": 1.944}}, "O": {"Nb": {"number": 0.443, "median_distance_angstrom": 1.944}, "Ta": {"number": 1.812, "median_distance_angstrom": 1.955}}, "Ta": {"O": {"number": 5.679, "median_distance_angstrom": 1.955}}}, "spectrum": {"note": "Near and below the gap it includes the defect states that so fast a quench leaves.", "photon_energy_ev": [3.5, 4.0, 4.5, 5.0, 5.5, 6.0, 6.5, 7.0, 7.5], "epsilon_2": [0.0, 0.0, 0.032, 0.887, 3.059, 4.97, 5.801, 5.773, 5.113]}, "notes_on_the_results": {"remarks": ["HSE06's highest filled and lowest empty levels at Γ, which may be a defect's, lie 4.51, 4.45, 4.63, 4.60 eV apart in the cells. It puts the six levels on each side of the gap 1.06 eV further apart, on average, than r²SCAN does.", "Tauc's line is fitted to the cells' mean r²SCAN spectrum of independent electrons, raised by that much, where α is 30,000 to 200,000 cm⁻¹. α first reaches 10,000 cm⁻¹ at 4.65 eV and 100,000 cm⁻¹ at 5.10 eV.", "The cells' own indices are 2.117, 2.106, 2.112, 2.167, and those cells' mean density is 6.817 g/cm³."]}, "run_times": ["melt and quench on the learned potential PET-MAD-S 1.6 (with VASP's single points, to correct its pressure), 6 runs (98 atoms): 7,315 to 9,386 s each on 4 vCPUs (AMD EPYC).", "r²SCAN+rVV10 relaxation in VASP, 6 runs (98 atoms): 492 to 1,377 s each on 16 vCPUs (AMD EPYC, Intel Xeon).", "r²SCAN response to a field in VASP, 4 runs (98 atoms): 1,904 to 6,591 s each on 16 vCPUs (AMD EPYC, Intel Xeon).", "r²SCAN+rVV10 force constants in VASP, 4 runs (98 atoms): 598 to 1,140 s each on 16 vCPUs (AMD EPYC, Intel Xeon).", "r²SCAN+rVV10 elastic constants in VASP, 6 runs (98 atoms): 886 to 1,674 s each on 16 vCPUs (AMD EPYC, Intel Xeon).", "HSE06 levels in VASP, 4 runs (98 atoms): 301 to 953 s each on 16 vCPUs (AMD EPYC, Intel Xeon).", "r²SCAN optical spectrum in VASP, 4 runs (98 atoms): 920 to 1,630 s each on 16 vCPUs (AMD EPYC)."]}